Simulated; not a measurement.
{"fragment": "RuO(PhEt)", "formula": "RuC8H10O", "abbreviations": {"PhEt": "ethylbenzene, C8H10"}, "face": "Ru(0001)", "about": "Part of a network of reactions for the thermal atomic layer deposition of Ru on itself. The slab was cut from the crystal at rev-vdW-DF2's lattice (a = 2.711, c = 4.276 Å), and is 6.4 Å thick, with its lowest 50% of atoms held. In rev-vdW-DF2's tests of this slab with Cl, CO and an adatom, a finer k-mesh than the energies' moved an energy of adsorption by up to 0.01 eV (0.5%), a wider cell (where the site was the same) by 0.01 eV (0.6%), and more held layers by 0.07 eV (3.3%), where the percentages are of those energies' mean size.", "method": "Plane-wave PAW DFT. rev-vdW-DF2 made the structures and vibrations, from starts that learned potentials proposed, and r²SCAN+rVV10, optB88-vdW and RPBE are single points on those structures. optB88-vdW is close kin to rev-vdW-DF2, so their agreement shows little, and RPBE has no dispersion, so it binds large fragments too weakly. A star marks what is adsorbed. Each fragment is alone in its cell on a clean face, where a film that grows is crowded and rough. Energies are electronic, with no zero-point energy unless they say so. The slab is Ru100, with its lowest 50 atoms held, in a cell of 1.59 nm² by 25 Å, with a dipole correction. Its k-mesh is 2×2 shifted for structures and 3×3 shifted for energies, which are extrapolated from a Gaussian smearing of 0.2 eV. Each energy had a search for lower electronic states. rev-vdW-DF2's also tested for a magnet, and the other methods have spin only where it found one. Free molecules and solids were relaxed in rev-vdW-DF2 too, in cells and meshes of their own, and each method has one cutoff for them and the slab. Atoms count as bonded within 1.22 times the sum of their covalent radii plus 0.1 Å, and hollows of different stacking aren't told apart. Wavenumbers are with the slab held still, so by the reduced mass the stretch of a bond to one of its atoms is too low, by up to about half where that atom is much the lighter.", "search": "The learned potential PET-MAD relaxed 64 starts, which were made by docking it at random sites. It then tried 32 changes to the lowest. Another learned potential relaxed 96 more starts. DFT relaxed 4 of the proposed structures.", "known_errors": ["Against 9 binding energies of H, O and small molecules on Ru, Rh and Ir, derived from measurements, the mean absolute error was 0.33 eV (29% of the mean size) in rev-vdW-DF2, 0.49 (43%) in r²SCAN+rVV10, 0.33 (29%) in optB88-vdW and 0.29 (25%) in RPBE. In rev-vdW-DF2, all of them were too strong. RPBE's error is mostly that of NH₃ and two alkanes, which it binds too weakly or not at all. In rev-vdW-DF2, 7 differences between them of over 0.2 eV (0.61 on average) were 25% off, and 100% had the right sign. So rev-vdW-DF2 missed our pass mark (0.2 eV and 25%, with differences under 50% off and 85% right in sign). Trends between faces are barely tested. No measured case had a halogen, a precursor or a large ligand, or was on Mo or a compound.", "In all 26 whole reactions that were checked against tabulated enthalpies (of metal halides, carbonyls and RuO₄), all four methods put the way from the gaseous precursor to the film too far uphill, by a mean 1.6 to 1.9 eV a molecule (47% to 57% of the mean size). Their spread doesn't show this error, and how it's shared among the steps is unknown.", "A random 75 early fragments were searched again, about three times as hard and from another seed. In rev-vdW-DF2 that found a state over 0.1 eV lower (3% of a mean formation energy) in 6 of them, by at most 0.8 eV. The larger ones among them had had about 50 to 65 starts on PET-MAD, where later ones have 112."], "first_starts_that_became_something_else_on_PET-MAD": {"Ru(PhEt)* + O*": 2, "Ru(cyclo[C(CH2CH3)CHCHCHOCHCH])*": 1, "Ru(cyclo[C(CH2CH3)CHCHCHCHCHO])*": 1}, "formation_energy_eV": {"reaction": "Ru(solid) + 8 CH4(g) + H2O(g) → RuO(PhEt)* + 12 H2(g)", "rev-vdW-DF2": 6.54, "r²SCAN+rVV10": 7.24, "optB88-vdW": 6.37, "RPBE": 9.16, "range": "2.79 eV, 38% of their mean size (0.87 eV without RPBE)", "signs": "agree"}, "in_rev-vdW-DF2": {"bonded": "Ru to 3 Ru; O to 3 Ru", "bonds_to_the_slab_Å": {"Ru1–Ru(s)": [2.62, 2.75, 2.8], "O20–Ru(s)": [2.03, 2.03, 2.09]}, "own_bonds_Å": {"C2–C6": 1.53, "Ru1–C9": 2.23, "C6–C9": 1.51, "Ru1–C10": 2.25, "C9–C10": 1.42, "Ru1–C12": 2.22, "C10–C12": 1.42, "Ru1–C14": 2.21, "C12–C14": 1.43, "Ru1–C16": 2.23, "C14–C16": 1.42, "Ru1–C18": 2.19, "C9–C18": 1.44, "C16–C18": 1.42, "Ru1–O20": 2.03}, "bader_charge_e": -0.37, "bader_charges_e": {"Ru1": 0.56, "C2": 0.03, "C6": 0.06, "C9": -0.06, "C10": -0.07, "C12": -0.07, "C14": -0.07, "C16": -0.08, "C18": -0.09, "O20": -0.93}, "work_function_eV": {"clean": 5.29, "with_it": 4.27}, "d_band_centre_of_the_bonded_atoms_when_clean_eV": -1.46, "largest_move_of_a_slab_atom_Å": 0.12, "wavenumbers_cm-1": "26 36 56 68 89 115 127 159 234 257 313 327 349 367 400 408 428 460 485 529 597 614 741 760 809 859 888 915 930 961 975 989 1013 1058 1069 1129 1135 1170 1245 1273 1324 1362 1373 1393 1412 1435 1438 1450 1466 1498 2907 2928 2944 2995 3017 3066 3074 3090 3095 3105", "poses_and_their_eV_above_it_on_the_structures_mesh": [["Ru to 3 Ru; O to 3 Ru", 0.0], ["Ru to 3 Ru; O to 2 Ru", 0.1], ["Ru to 3 Ru; O to 3 Ru", 0.12]], "structure_Å": "Ru1 0.00 0.00 2.25; C2 3.30 1.25 3.95; H3 4.14 1.96 3.93; H4 3.31 0.68 3.01; H5 3.47 0.56 4.79; C6 1.98 2.01 4.10; H7 1.95 2.55 5.07; H8 1.92 2.79 3.32; C9 0.73 1.17 4.00; C10 0.69 -0.20 4.39; H11 1.61 -0.69 4.71; C12 -0.46 -1.00 4.18; H13 -0.44 -2.07 4.38; C14 -1.65 -0.40 3.65; H15 -2.53 -1.02 3.46; C16 -1.67 0.98 3.35; H17 -2.56 1.44 2.91; C18 -0.48 1.75 3.48; H19 -0.47 2.79 3.15; O20 1.52 -0.94 1.28; Ru(s) -1.20 0.63 0.01; Ru(s) 0.10 -1.77 0.09; Ru(s) 1.53 0.69 0.07; Ru(s) 2.98 -1.79 0.06"}, "run_times": ["a search for a fragment's poses with the learned potential PET-MAD (120 atoms): 329 s on 16 vCPUs (AMD EPYC).", "relaxations with a learned potential, and not DFT (120 atoms): 25 s on one shared H100.", "rev-vdW-DF2 relaxation of a slab, 5 runs (100 to 120 atoms): 82 to 1,026 s each on 16 vCPUs (AMD EPYC, Intel Xeon).", "rev-vdW-DF2 single point on a slab, with a search for lower electronic states, 2 runs (100 atoms): 47 to 779 s each on 16 vCPUs (AMD EPYC).", "r²SCAN+rVV10 single point on a slab, with a search for lower electronic states, 2 runs (100 to 120 atoms): 266 to 552 s each on 16 vCPUs (AMD EPYC).", "optB88-vdW single point on a slab, with a search for lower electronic states, 2 runs (100 to 120 atoms): 78 to 107 s each on 16 vCPUs (AMD EPYC).", "RPBE single point on a slab, with a search for lower electronic states, 2 runs (100 to 120 atoms): 54 to 80 s each on 16 vCPUs (AMD EPYC).", "a run of the DFT code that needed more memory (120 atoms): 760 s on 16 vCPUs (AMD EPYC).", "rev-vdW-DF2 single point on a slab, with a search for lower electronic states (120 atoms): 345 s on 32 vCPUs (AMD EPYC).", "rev-vdW-DF2 force constants of an adsorbate by finite differences in the DFT code, 4 runs (120 atoms): 905 to 1,005 s each on 16 vCPUs (AMD EPYC)."]}